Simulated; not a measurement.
{"formula": "Y3CuZn3", "space_group": "C2/m", "property": "orbital make-up of the electronic states", "method": {"name": "r²SCAN, with Löwdin's projections of the states", "program": "our DFT code", "known_error": "In our tests on 61 crystals, our DFT code and VASP agreed within 0.05 eV on a centre and 1 point on a share nine times in ten, but another choice of orbitals often changes a share by 10 to 60% of itself, and typically moves a centre by 0.1 eV, or by 0.3 for an early metal's d and 0.7 for a metal's p."}, "notes": ["Our DFT code projects the states on free atoms' orbitals, made orthogonal by Löwdin's method, and our own script averages over energy, so counts and shares are approximate.", "A shell's centre is the mean energy of the middle 80% of its filled states, over all its element's atoms, and its marks are the means around their 10% and 90% points. Its count includes its share of the bonds, so a formally empty shell has one too.", "In our tests against measurement (in arXiv:1505.05245 and arXiv:2007.11150), r²SCAN put the d states of Zn and Cd 1.6 to 3.2 eV too high.", "Energies are from the Fermi level, and states are counted down to −12 eV, or −17 for Y 4d and Zn 3d. A shell may have gaps between its marks, so its centre is a mean and needn't be a level. Weight in a distant band can pull a mark far out, and the centre too.", "Densities of states are of both spins, and are converged to about 5%, except beside narrow peaks and in dips. Those at the Fermi level are averaged over about 0.1 eV, so beside a steep edge they take in its tail.", "The rest of the states lies in shells that aren't named, such as most elements' outer s, or in no orbital, as between the atoms. Most metals' empty p shells aren't projected on, so their neighbours' counts and shares take in part of that weight.", "The d shell of Y is wide enough to take in part of the neighbours' states, so its weight in the filled states and at the Fermi level can be too high."], "structure": {"cell": {"a": 9.876, "b": 4.421, "c": 14.535, "beta": 109.22}, "sites": [["Y", "4i", 0.041, 0, 0.3872], ["Y", "4i", 0.1074, 0, 0.9236], ["Y", "4i", 0.2596, 0, 0.2314], ["Cu", "4i", 0.2503, 0, 0.6024], ["Zn", "4i", 0.3642, 0, 0.4558], ["Zn", "4i", 0.3995, 0, 0.9207], ["Zn", "4i", 0.4436, 0, 0.7619]], "relaxed_in": "r²SCAN", "starting_structure": "a calculated one from the Alexandria database"}, "values": {"filled_shells": {"Y 4d": {"electrons_per_atom": 2.4, "centre_eV": -1.61, "lower_mark_eV": -5.0, "upper_mark_eV": -0.2}, "Cu 3d": {"electrons_per_atom": 9.7, "centre_eV": -3.18, "lower_mark_eV": -3.7, "upper_mark_eV": -2.7}, "Zn 3d": {"electrons_per_atom": 9.9, "centre_eV": -7.3, "lower_mark_eV": -7.6, "upper_mark_eV": -7.0}}, "states_at_the_fermi_level_per_eV_per_atom": 0.6, "mean_states_per_eV_per_atom_in_ranges_from_the_fermi_level": {"−1.5 to 0 eV": 0.64, "−0.3 to 0 eV": 0.72, "0 to 0.3 eV": 0.64, "0 to 1.5 eV": 0.77}, "shares_at_the_fermi_level_percent": {"Y 4d": 67, "Cu 3d": 2, "Zn 3d": 1, "the rest": 30}, "states_at_the_fermi_level_per_eV_per_atom_of_its_element": {"Y 4d": 0.94, "Cu 3d": 0.084, "Zn 3d": 0.011}}, "ground_state": {"method": "r²SCAN", "program": "our DFT code", "energy_above_hull_meV_per_atom": 38, "magnetic_order": "none"}, "notes_on_the_results": {"notes": ["Within 1.5 eV of the Fermi level the density of states, per eV and atom and averaged over about 0.1 eV, is highest (1.02) at +0.70 eV. It stays above half of that from −1.23 to +1.48 eV. Within 1.5 eV of the Fermi level it is lowest (0.39) at −1.45 eV."]}, "run_times": {"this_property": ["Our DFT code, r²SCAN single point with density of states (14 atoms, 9×9×9 k-mesh, 17×17×17 k-mesh for the density of states): 5.8 min on 16 vCPUs (Intel Xeon)."]}}